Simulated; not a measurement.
{"formula": "Cu3Sn", "space_group": "P6_3/mmc", "property": "surface energy and work function", "of": {"face": "(1 0 -1 1)", "termination": "2 Cu, with CuSn at 1.06 Å beneath it as cut"}, "method": {"name": "r²SCAN on a slab", "program": "dft", "known_error": "In our r²SCAN tests, work functions were 0.2 eV too low on average and up to 0.7 (37 faces of 16 crystals), and five elements' mean surface energies within 21% of measurement; compounds' are untested."}, "notes": ["The surface stress is rough: in our test on one face of a metal, it went from 0.8 to 1.9 N/m with the mesh and the thickness.", "The cut breaks 28.3 Cu–Cu (2.60 to 2.94 Å) and 28.3 Cu–Sn (2.73 to 2.76 Å) bonds per nm², for the two new faces together.", "The slab is bare and stoichiometric. A learned potential (PET-OMat) chose its cut and starting positions, from which r²SCAN relaxed it. A reconstruction may have been missed, and no other thickness was tried.", "The values leave out spin–orbit coupling.", "The remaining notes are on the crystal's structure and ground state.", "r²SCAN puts grey tin, the reference for Sn, about 0.1 eV per atom too far below white tin, the metal (against the real difference in Mehl et al., arXiv:2010.07168). So a metal's formation energy can be about 0.1 eV too high for each Sn atom, as our fit to measured intermetallics also finds, with a wide scatter. That changes its energy above the hull only where elemental Sn is a competing phase."], "values": {"surface_energy_J_per_m2": 1.14, "work_function_eV": 4.42, "tensile_surface_stress_averaged_over_directions_N_per_m": 1.4, "outer_atoms_move_out_from_slab_middle_A": {"Cu": -0.29}}, "structure": {"cell": {"a": 5.512, "c": 4.27}, "sites": [["Cu", "6h", 0.8446, 0.6892, 0.25], ["Sn", "2c", "1/3", "2/3", 0.25]], "relaxed_in": "r²SCAN", "starting_structure": "a calculated one from the Materials Project", "slab": {"atoms": 32, "thickness_A": 12.7, "surface_cell": {"a": 5.51, "b": 6.97, "gamma": 66.7}}}, "ground_state": {"method": "r²SCAN", "program": "dft", "energy_above_hull_meV_per_atom": 26, "magnetic_order": "none"}, "run_times": {"this_property": ["The learned potential PET-OMat, first guess at the structure, which DFT may not use (8 atoms): 10 s on 4 vCPUs (Intel Xeon).", "The learned potential PET-OMat, screening and relaxations of candidate slabs, 3 runs (at most 112 atoms): from 21 s (1 face) to 2.2 min (12 faces) on 16 vCPUs, summing to 3.6 min.", "r²SCAN relaxation in a fixed cell, 3 runs (cell with vacuum, 5 steps): from 16 s (24 atoms, 49 k-points) to 47 s (32 atoms, 49 k-points) on 16 vCPUs (AMD EPYC), summing to 91 s.", "r²SCAN single point, 4 runs: from 43 s (8 atoms, 1,820 k-points) to 2.7 min (24 atoms, 130 k-points, cell with vacuum) on 4 vCPUs, summing to 5.5 min.", "r²SCAN single point, 2 runs (100 k-points, cell with vacuum): 19 s (24 atoms) and 53 s (32 atoms) on 16 vCPUs (AMD EPYC).", "Together these used 2.1 vCPU-hours.", "These runs were for 3 cuts of its faces together."]}}